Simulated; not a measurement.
{"formula": "Ca3SiH2", "space_group": "Cmcm", "property": "orbital make-up of the electronic states", "method": {"name": "r²SCAN, with Löwdin's projections of the states", "program": "our DFT code", "known_error": "In our tests on 61 crystals, our DFT code and VASP agreed within 0.05 eV on a centre and 1 point on a share nine times in ten, but another choice of orbitals often changes a share by 10 to 60% of itself, and typically moves a centre by 0.1 eV, or by 0.3 for an early metal's d and 0.7 for a metal's p."}, "notes": ["Our DFT code projects the states on free atoms' orbitals, made orthogonal by Löwdin's method, and our own script averages over energy, so counts and shares are approximate.", "A shell's centre is the mean energy of the middle 80% of its filled states, over all its element's atoms, and its marks are the means around their 10% and 90% points. Its count includes its share of the bonds, so a formally empty shell has one too.", "Energies are from the valence-band top, and states are counted down to −12 eV, or −17 for Si 3p. A shell may have gaps between its marks, so its centre is a mean and needn't be a level. Weight in a distant band can pull a mark far out, and the centre too.", "The shares of the highest filled and the lowest empty state are means over any states that are degenerate with them. Those within 0.3 eV can differ, since a flatter band nearby can outweigh that state.", "The rest of the states lies in shells that aren't named, such as most elements' outer s, or in no orbital, as between the atoms. Most metals' empty p shells aren't projected on, so their neighbours' counts and shares take in part of that weight.", "The empty d shell of Ca is projected on for the shares, and not for the counts.", "The d shell of Ca is wide enough to take in part of the neighbours' states, so its weight in the filled states can be too high."], "structure": {"cell": {"a": 8.691, "b": 11.344, "c": 4.932}, "sites": [["Ca", "4c", 0, 0.1115, 0.25], ["Ca", "8g", 0.1995, 0.3819, 0.25], ["Si", "4c", 0, 0.7029, 0.25], ["H", "8e", 0.1564, 0, 0]], "relaxed_in": "r²SCAN", "starting_structure": "a calculated one, made by putting other elements into a structure from the Materials Project or the Crystallography Open Database and relaxing it with the learned potential PET-OMat"}, "values": {"filled_shells": {"Si 3p": {"electrons_per_atom": 4.4, "centre_eV": -0.82, "lower_mark_eV": -1.6, "upper_mark_eV": -0.3}, "H 1s": {"electrons_per_atom": 1.7, "centre_eV": -3.89, "lower_mark_eV": -5.1, "upper_mark_eV": -2.5}}, "shares_within_0.3_eV_of_the_valence_band_top_percent": {"Si 3p": 63, "Ca 3d": 32, "H 1s": 2, "the rest": 4}, "shares_within_0.3_eV_of_the_conduction_band_bottom_percent": {"Ca 3d": 79, "Si 3p": 3, "H 1s": 1, "the rest": 17}, "shares_of_the_highest_filled_state_percent": {"Si 3p": 66, "Ca 3d": 27, "H 1s": 4, "the rest": 3}, "shares_of_the_lowest_empty_state_percent": {"Ca 3d": 80, "the rest": 20}}, "ground_state": {"method": "r²SCAN", "program": "our DFT code", "energy_above_hull_meV_per_atom": 25, "magnetic_order": "none"}, "notes_on_the_results": {"notes": ["The remaining notes are on the crystal's structure and ground state.", "At its size, the gap in r²SCAN is typically 20 to 40% too narrow, by our tests, and can be under half the real one."]}, "run_times": {"this_property": ["Our DFT code, r²SCAN single point with density of states, 2 runs (12 atoms, 150 k-points, 704-point k-mesh for the density of states): 16 to 27 s each on 16 vCPUs (Intel Xeon).", "Of these, the runs added for the analysis of the shells (methods run: r²SCAN) used 7.2 vCPU-minutes.", "Of these, the runs added for the analysis of the band edges (methods run: r²SCAN) used 4.3 vCPU-minutes.", "A calculation may also rest on runs that weren't added for it."]}}